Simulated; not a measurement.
{"formula": "CsAc(HF2)2F2", "space_group": "C2/c", "property": "refractive index and optical absorption", "method": {"name": "r²SCAN by independent particles, moved to HSE06's gap, without excitons, local fields, phonons or spin–orbit coupling", "program": "dft", "known_error": "In our tests on 54 crystals with direct gaps over 1.2 eV, it missed the refractive index measured below the gap by 3% on average, while Abbe numbers were about a quarter too high, and absorption near the edge was often only half the measured."}, "notes": ["The onsets rest on HSE06's gap, which is too narrow in such halides, and leave out excitons, which lower a real edge and so take back part of that error. In our tests on five, that gap lay from 1.5 eV under the measured edge of absorption to 0.3 above it.", "The remaining notes are on the crystal's structure and ground state.", "The gap of a halide in r²SCAN is typically 25 to 35% too narrow, by our tests."], "caution": "Some of these results are doubtful; see the notes after them.", "values": {"refractive_index_at_long_wavelengths": 1.5, "electronic_permittivity": 2.26, "refractive_index_at_589_nm": 1.51, "refractive_index_at_589_nm_by_polarisation": {"nearly perpendicular to the bc plane": 1.49, "along b": 1.52, "at 7° from c": 1.53}, "birefringence_at_long_wavelengths": 0.04, "birefringence_at_589_nm": 0.041, "abbe_number": 99, "onset_of_direct_absorption_at_1_per_μm_eV": 8.88, "onset_above_band_gap_eV": 0.17, "onset_of_direct_absorption_at_10_per_μm_eV": 10.36, "direct_absorption_at_589_nm_per_μm": 0, "efficiency_of_an_ideal_solar_cell_0.5_μm_thick_by_direct_absorption_percent": 0.0}, "structure": {"cell": {"a": 9.142, "b": 9.847, "c": 7.963, "beta": 124.08}, "sites": [["Cs", "4e", 0, 0.1488, 0.25], ["Ac", "4e", 0, 0.589, 0.25], ["H", "8f", 0.2073, 0.1038, 0.7437], ["F", "8f", 0.0708, 0.3909, 0.4839], ["F", "8f", 0.2036, 0.1814, 0.8413], ["F", "8f", 0.2102, 0.019, 0.6431]], "relaxed_in": "r²SCAN", "starting_structure": "a calculated one from the Alexandria database"}, "ground_state": {"method": "r²SCAN", "program": "dft", "energy_above_hull_meV_per_atom": 54, "magnetic_order": "none"}, "notes_on_the_results": {"notes": ["Every transition is moved up by 1.27 eV, which makes the least direct gap 8.74 eV, as in HSE06. The band gap in HSE06 is 8.71 eV, and without phonons nothing is absorbed between the two.", "The transition across r²SCAN's least direct gap, at Γ, is weak: its Kane energy 2|p|²/m is 0.69 eV, as a mean over polarisations. The first transition at that point whose mean Kane energy is 1 eV or more lies 0.45 eV higher.", "Some polarisation reaches 1 per μm at 8.82 eV, and at 9.20 eV all of them do, a spread of 0.38 eV. The first polarisation lies along b and the last at 53° from a, 90° apart.", "Up to 16 eV, the mean ε₂, smoothed by 0.1 eV, has a peak of 3.3 at 12.4 eV.", "Spin–orbit coupling, which is left out, narrows the least direct gap by 0.08 eV, and may move the onsets by as much."]}, "run_times": {"this_property": ["HSE06 single point with band energies (20 atoms, 16 k-points, bands at 3 k-points): 30 s on 16 vCPUs (Intel Xeon).", "r²SCAN single point with independent-particle optics, 2 runs (20 atoms, 60 k-points): 50 s (1 k-point for the optics, 71 empty bands) and 17 min (96 empty bands, k·p interpolation between the k-points) on 4 vCPUs (Intel Xeon).", "Together these used 78 vCPU-minutes."]}}